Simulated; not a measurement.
{"film": "amorphous In–Zn oxide (In:Zn = 1:2)", "defect": "one added H", "method": "Plane-wave PAW DFT in VASP 6.6.1, with the potentials In_d, Ga_d_GW, Zn, O and H, at 450 eV, in a periodic amorphous cell of about 72 metal atoms, made self-consistent at the one k-point (¼, ¼, ¼). Each run begins with a rough one in PBEsol, which in a charged cell gives a BRMIX warning, as it starts from neutral atoms. Every run is a single point at a structure that r²SCAN relaxed in our DFT code, in a cell that a learned potential had quenched. A defect's structure is a minimum from a search about one site. It needn't be the lowest there, nor its charge the stable one. The cell has one defect for about 100 O, and a uniform background cancels any charge. Its O are matched to the perfect film's by the least movement, which also names any vacant site, and a distance from the defect is from the nearest of that site and its H. r²SCAN and LAK are meta-GGAs, and HSE06 is a screened hybrid. A shift is a core electron's binding energy, as XPS sees it, less its element's mean in the perfect cell. An initial-state shift has no hole, and is that of the depth of r²SCAN's 1s level, for the metals too. A shift with the hole comes from the cost in total energy of taking an electron from one atom's O 1s, In 3d, Ga 2p or Zn 2p shell and out of the cell, while the valence electrons relax, without spin, and the atoms and the other core electrons are held. That cost less the 1s level's depth is set against its mean over eight O, or two atoms of that metal, drawn at random from the perfect cell, and the difference is added to the initial-state shift. A defect's cell is aligned with the perfect one on the levels of the half of the atoms that lie furthest from the defect. The atoms described are any hydroxyl's O, the nearest metal to any H on metal and, where electrons are trapped, the nearby metal or pair of metals whose spheres gain most s electrons in r²SCAN. Beside an H, those must also match the metals that hold the electrons in our DFT code. If that leaves no O or no metal, the most changed one is added, which is that within 4 Å whose 1s level the defect moves most, up or down. In, Ga and Zn count as bonded to O within 2.65, 2.35 and 2.5 Å, and to H within 2.45, 2.2 and 2.25, and H to O within 1.3.", "film's_making": "The film is modelled by 7 cubic, periodic and stoichiometric cells of 156 atoms, with no surface and no hydrogen of their own. A learned potential cooled each from a melt, at 10 K/ps from 1,900 to 700 K, at no pressure. 1 more of this film's cells was dropped for beginning to crystallise. r²SCAN relaxed the cells to zero pressure, though a cube keeps a shear stress of about 1 GPa, and aged them: it put a vacancy (neutral, and +2) or a proton at each O, or a hydride beside each metal atom, relaxed, undid that and relaxed again, and kept any form that was over 0.04 eV lower with no O–O or metal–metal bond. A wider search can still find lower ones. A sputtered or ALD film isn't made so, and its structure may differ.", "known_errors": "An initial-state shift can have the wrong sign beside a defect: in our first 450 or so defects, r²SCAN's hole added 0.4 to 1.0 eV at a hydroxyl, and took 0.3 to 1.0 eV from a metal with trapped electrons, 0.2 ± 0.1 from a hydride's metal and 0.1 ± 0.2 from an O beside a vacancy. Beside a charged defect that was alone, with no free carriers, the shifts would be roughly 0.2 eV higher for each positive charge and lower for each negative one, which can be 100% of them, and that isn't added. The few drawn atoms leave the zero of the shifts with a hole unsure by about 0.04 eV, or 8% of a shift of 0.5 eV. In five defects' cells, a cutoff of 600 eV or four k-points moved r²SCAN's shifts by at most 0.01 eV, or 2% of their mean size. Between gases, such shifts were within about 5% of those of PySCF with all electrons, though each metal had only two or three gases. No larger cell was tried, and no second code has repeated a film.", "lab_check": "Against hydroxyls' measured O 1s shifts in eight crystalline hydroxides and oxyhydroxides, r²SCAN's were 14% (0.16 eV) off on average, mostly too small, which passes our bar of 25%. LAK's and HSE06's were 12% off. In amorphous InGaZnO₄, ZnGa₂O₄ and ZnAl₂O₄, seven separations of O 1s from a metal's line, less the same in that metal's own oxide, were 92% (0.23 eV) off in r²SCAN, which misses that bar, though the sources themselves scatter by 0.1 to 0.3 eV. The shifts of metal–metal bonds in GaSe and InSe had the right sign and were 33% too small, but are too few for a test. No shift at a vacancy or a hydride was checked.", "series": "XPS shifts: added H atoms in amorphous In–Zn oxide (In:Zn = 1:2)", "cell": {"name": "cell 7, site 91", "atoms_with_no_defect": "In24 Zn48 O84", "side_Å": 12.44, "film's_density_g/cm³": 6.17}, "charge": "−1", "hydrogen_is": "H on metal", "atoms_within_4_Å_of_the_defect_or_described_below,_by_their_numbers_in_this_cell,_xyz_in_Å": "H 156: 0.00 0.00 0.00; Zn 37: 0.43 0.14 -1.55; Zn 65: -1.04 0.82 1.22; Zn 32: 1.25 -0.64 2.08; O 81: 0.84 -2.20 0.92; O 121: -2.02 -1.01 1.32; O 94: 0.06 2.65 0.77; O 139: 2.43 0.27 -1.59; O 131: -0.38 1.82 -2.25; In 23: -1.12 -2.70 0.26; O 136: -2.63 1.39 0.14; O 151: 0.00 0.66 2.92; O 91: 0.16 -1.36 -2.82; Zn 53: 3.29 0.16 0.18; O 72: 2.67 0.78 1.90; In 5: -3.33 -0.55 -0.38; Zn 61: -2.20 2.06 -1.65; O 84: -2.32 -2.11 -1.41; In 12: 0.52 3.45 -1.16; In 19: 1.36 2.44 2.40; O 145: -2.98 0.28 -2.36; Zn 38: 1.86 -3.42 -0.31", "about_this_form": ["This form came from a search for H on metal, which usually isn't the lowest at this charge: in r²SCAN a hydroxyl beside a metal–metal bond is often lower."], "atoms": [{"line": "O 1s of atom 131", "is": "the most changed O within 4 Å", "neighbours_(and_how_many_O_each_metal_has)": "Zn at 1.93 Å (4 O), Zn at 2.00 Å (3 O), In at 2.15 Å (5 O), Zn at 2.45 Å (6 O)", "from_the_defect_Å": 2.92, "in_the_perfect_film": "Zn at 1.92 Å (4 O), Zn at 1.94 Å (4 O), In at 2.15 Å (6 O)", "moved_from_there_Å": 0.59, "initial-state_shift_in_r²SCAN_eV": -0.18, "of_which_the_change_from_the_perfect_film_eV": 0.32, "shift_with_the_hole_eV": {"r²SCAN": -0.25, "LAK": -0.26, "HSE06": -0.29}}, {"line": "Zn 2p of atom 37", "is": "the nearest metal to an H on metal", "neighbours": "O at 1.99, 2.00 and 2.01 Å; H at 1.61 Å; nearest metal Zn at 3.05 Å", "from_the_defect_Å": 1.61, "in_the_perfect_film": "O at 1.94, 2.00, 2.01 and 2.01 Å; nearest metal Zn at 3.11 Å", "moved_from_there_Å": 0.33, "initial-state_shift_in_r²SCAN_eV": 0.27, "of_which_the_change_from_the_perfect_film_eV": 0.52, "shift_with_the_hole_eV": {"r²SCAN": 0.0, "LAK": -0.02, "HSE06": -0.03}}], "other_atoms_within_4_Å": {"columns": "the atom (and its neighbours), its distance from the defect in Å, its initial-state shift in r²SCAN, and the change in that from the perfect film, in eV", "rows": ["Zn 65 (4 O and 1 H, was 4 O) 1.79 0.01 -0.03", "Zn 32 (4 O) 2.50 0.12 0.09", "O 81 (InZn3) 2.53 -0.29 -0.28", "O 121 (In2Zn2) 2.61 -0.27 -0.07", "O 94 (In3Zn) 2.76 0.08 0.14", "O 139 (Zn4) 2.92 0.23 0.16", "In 23 (6 O) 2.94 -0.17 0.08", "O 136 (InZn3) 2.98 0.15 0.07", "O 151 (In2Zn2) 2.99 -0.07 -0.01", "O 91 (In3Zn) 3.14 0.04 0.08", "Zn 53 (4 O) 3.30 -0.06 0.07", "O 72 (InZn3) 3.37 0.18 0.02", "In 5 (5 O) 3.40 0.21 -0.06", "Zn 61 (4 O) 3.44 -0.09 0.09", "O 84 (In3Zn) 3.44 -0.04 0.00", "In 12 (5 O, was 6 O) 3.68 0.18 0.12", "In 19 (6 O) 3.68 -0.03 -0.18", "O 145 (In2Zn2) 3.81 0.01 0.07", "Zn 38 (4 O, was 5 O) 3.90 -0.29 -0.07"]}, "initial-state_shifts_in_r²SCAN_of_the_cell's_84_O": {"mean_change_from_the_perfect_film_of_the_11_within_4_Å_eV": 0.05, "greatest_eV": {"here": 0.5, "at_the_same_sites_in_the_perfect_film": 0.58}, "number_over_+0.8_eV": {"here": 0, "at_the_same_sites_in_the_perfect_film": 0}}, "rough_addition_to_the_shifts_beside_the_defect_if_it_were_alone,_with_no_background_or_free_carriers,_as_a_point_charge_in_the_film's_calculated_static_permittivity_eV": -0.19, "mean_seconds_for_one_hole_on_16_vCPUs,_with_the_last_two_starting_from_r²SCAN's_orbitals": {"the start in PBEsol": 219, "r²SCAN": 364, "LAK": 555, "HSE06": 2272}, "run_times": ["r²SCAN ground state, with core levels and field gradients, in VASP, 2 runs (156 to 157 atoms): 590 to 626 s each on 16 vCPUs (AMD EPYC).", "single points with a core hole in r²SCAN, then LAK, then HSE06, in VASP, 2 runs (157 atoms): 3,203 to 3,622 s each on 16 vCPUs (AMD EPYC).", "LAK ground state, with core levels and field gradients, in VASP (157 atoms): 580 s on 16 vCPUs (AMD EPYC).", "HSE06 ground state, with core levels and field gradients, in VASP (157 atoms): 2,414 s on 16 vCPUs (AMD EPYC)."]}